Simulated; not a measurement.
{"material": "amorphous SiO₂/largely crystalline HfO₂ with an oxide layer of 75% In and 25% V", "family": "dipole layers between amorphous silica and largely crystalline hafnia", "design": {"dopant": "In", "codopant": "V", "share": 25}, "added_cations_1e14_per_cm2": {"In": 5.44, "V": 1.81}, "method": "Learned potentials made this structure. NEP89 quenched the two films, and PET-MAD relaxed them, and then, with every mass set to 25 u, melted the middle of the stack at 5000 K, held it at 3200 K for 4.5 ps, cooled it to 1400 K in 9 ps and then to 100 K, and relaxed it. r²SCAN at 500 eV (PAW, Γ point, dipole correction) then relaxed it for up to 12 steps, towards 0.12 eV/Å. Atoms tagged 0 stayed where the potentials put them, and those tagged 2 moved as one body. The undoped stacks' and crystalline oxides' values were calculated beforehand in the DFT code, with the same PAW files. A threshold shift is the vacuum step of a blank, which is the same stack with a layer of HfO₂, less this stack's.", "check_against_measurements": "This method missed its check: for six elements, differences between mean shifts were 0.32 V off, where 0.25 was allowed and predicting no change gives 0.44. That supports a large change's direction, and not its size. The other quantities are unchecked. No measured shift was compared for In. No measured shift was compared for V.", "limits": "There is no silicon channel, gate metal or fixed charge, and the layer was put at the interface by hand. The potentials have no explicit long-range electrostatics. PET-MAD's energies favour large dipoles more than r²SCAN's do, so it probably exaggerates differences between layers. The slab's free faces can set its gap. The melt's height is fixed by an assumed volume for each oxide, which the added thickness mostly repeats.", "note": "This is one small glass. Its step scatters from glass to glass by 0.6 to 1.2 V, depending on the layer, so only the mean of many is a prediction. A state's shares are as the DFT code divides it among the atoms, and another division would give other shares.", "zero_of_the_shifts": "The blank only adds HfO₂ to HfO₂, which should shift nothing, yet its vacuum step lies 0.26 ± 0.05 V from that of the stack with no layer, for an unknown cause. So the zero of these shifts is unsure by about that much, and those from the blank were mostly more negative than the measured ones. This layer's mean shift is negative from the blank and positive from the stack with no layer, so the calculation doesn't show which way it moves a threshold.", "threshold_shift_of_all_cells_V": {"mean": -0.093, "standard_error": 0.066, "cells": 123, "mean_from_the_stack_with_no_layer": 0.174}, "r2SCAN": {"vacuum_step_hafnia_less_silica_eV": -1.675, "slab_gap_eV": 2.272, "highest_filled_state_shares": {"O": 0.96, "Si": 0.03, "Hf": 0.0, "In": 0.01, "V": 0.0}, "lowest_empty_state_shares": {"O": 0.25, "Si": 0.0, "Hf": 0.02, "In": 0.02, "V": 0.7}, "threshold_shift_V": 0.105, "largest_force_left_eV_per_angstrom": 0.087, "dopants": {"In": {"effective_coordination_number": 4.41, "oxygen_bond_angstrom": 2.1, "share_of_its_oxygens_on_Si": 0.57, "share_of_its_oxygens_on_Hf": 0.33}, "V": {"effective_coordination_number": 3.78, "oxygen_bond_angstrom": 1.719, "share_of_its_oxygens_on_Si": 0.0, "share_of_its_oxygens_on_Hf": 0.62}}, "Si_O_Si_bridges": 40, "oxygens_on_one_Si": 16, "O_O_bonds": 0}, "structure_from_the_learned_potentials": {"cell_angstrom": [10.5, 10.5, 29.0], "elements": "O Si Si O O Si Si O O Si O O O O O O Si Si O O O O O Si O O O O O Si O O Si Si Si O O O O O Si O Si O O Si O Si O O O O O O Si Si Si O Si O Si O O O O O Si Si Si O O O O O O O Hf O O Hf Hf O Hf O Hf O O Hf O O O Hf O O Hf O Hf O O Hf O O O O Hf O O O Hf Hf O O O Hf O Hf O Hf O O O Hf O Hf O Hf O O O Hf O O Hf O O Hf O Hf O O O Hf O O O O In In O V O O O O In O O O O V In In O O O In", "tags": "0111011010010010000011001111000001011000110100110100011000110100110110001221211212112121121222211112112222122112222121112112211212111221221121221111111111111111111111", "positions_angstrom": [[3.617, 1.126, 7.339], [0.356, 2.345, 13.274], [7.924, 2.098, 13.934], [8.278, 2.809, 10.145], [2.63, 7.328, 5.512], [6.709, 6.058, 11.945], [1.628, 2.695, 10.675], [6.095, 4.151, 5.749], [7.121, 6.186, 13.494], [1.507, 3.139, 6.135], [9.418, 0.23, 5.966], [2.438, 9.403, 12.823], [2.141, 4.634, 5.896], [0.182, 6.115, 5.958], [5.841, 3.127, 10.243], [10.441, 2.784, 5.803], [6.279, 2.517, 5.94], [1.749, 6.162, 6.288], [7.219, 9.412, 6.818], [8.988, 1.961, 7.889], [1.224, 1.847, 11.988], [7.991, 3.148, 15.187], [2.459, 2.173, 5.238], [8.832, 9.543, 6.919], [7.589, 4.946, 11.21], [4.593, 8.962, 11.05], [9.424, 8.35, 10.441], [2.857, 6.949, 11.881], [9.32, 8.074, 6.523], [2.61, 7.685, 8.608], [4.846, 8.746, 6.279], [6.202, 2.205, 7.538], [6.778, 5.261, 6.74], [6.227, 7.832, 16.282], [9.443, 6.507, 6.894], [0.295, 2.86, 9.782], [7.164, 2.746, 12.63], [1.699, 2.822, 7.73], [9.465, 6.393, 8.526], [7.808, 2.2, 5.488], [8.849, 9.771, 9.967], [5.179, 5.462, 12.016], [3.26, 8.761, 6.056], [0.054, 6.073, 11.029], [5.09, 1.649, 5.223], [9.194, 1.832, 6.264], [2.723, 1.794, 9.859], [3.612, 8.39, 12.298], [9.324, 9.931, 8.417], [6.737, 7.435, 11.148], [3.969, 6.852, 8.922], [2.619, 8.9, 7.533], [6.53, 4.688, 8.24], [1.354, 1.652, 14.445], [7.207, 3.381, 11.138], [3.077, 2.262, 8.366], [6.088, 8.315, 7.185], [6.265, 6.781, 6.695], [10.38, 7.137, 9.855], [9.421, 1.619, 13.474], [3.602, 1.123, 5.708], [2.301, 4.15, 11.031], [8.343, 5.433, 6.395], [1.749, 6.509, 7.896], [9.539, 0.669, 10.412], [7.257, 9.85, 10.405], [5.746, 3.326, 8.617], [9.463, 2.014, 9.47], [6.084, 8.694, 10.383], [5.972, 8.356, 8.818], [3.092, 10.142, 5.205], [4.138, 3.494, 8.466], [4.118, 3.171, 19.564], [0.212, 8.048, 21.771], [0.261, 9.8, 23.726], [7.772, 8.095, 15.684], [1.627, 9.798, 22.251], [1.078, 3.97, 15.742], [3.588, 3.505, 17.039], [6.876, 2.791, 22.27], [10.241, 8.441, 19.681], [5.464, 1.046, 21.781], [8.178, 6.257, 18.429], [8.999, 1.897, 18.537], [9.467, 4.542, 23.362], [2.511, 9.642, 16.049], [8.32, 9.795, 23.791], [0.221, 4.722, 19.738], [3.039, 4.753, 13.884], [7.987, 4.541, 21.983], [6.496, 7.59, 17.911], [6.876, 6.292, 22.269], [3.062, 9.796, 23.785], [8.321, 6.295, 23.791], [1.626, 2.797, 22.248], [6.432, 9.683, 19.987], [5.428, 7.925, 19.613], [7.113, 0.797, 14.45], [2.666, 1.162, 18.336], [6.879, 9.793, 22.265], [1.304, 9.884, 20.062], [6.79, 2.691, 20.09], [5.506, 2.791, 23.742], [5.46, 4.541, 21.783], [1.626, 6.298, 22.251], [2.742, 8.048, 21.967], [9.533, 6.561, 19.917], [7.99, 8.043, 21.978], [9.466, 8.044, 23.361], [5.732, 4.462, 19.628], [6.781, 6.291, 20.116], [5.461, 8.037, 21.782], [8.32, 2.791, 23.795], [9.468, 1.045, 23.36], [5.506, 6.29, 23.742], [1.569, 10.111, 14.451], [0.21, 4.546, 21.77], [7.309, 0.873, 19.194], [9.078, 10.181, 19.891], [1.012, 5.221, 17.964], [0.263, 2.797, 23.727], [2.606, 6.516, 18.415], [5.539, 1.485, 17.866], [4.209, 4.545, 23.363], [5.505, 9.794, 23.732], [2.221, 9.701, 17.968], [1.184, 7.978, 18.27], [2.744, 1.046, 21.965], [6.743, 4.659, 17.929], [4.209, 8.044, 23.363], [4.376, 6.013, 19.257], [9.082, 8.104, 17.986], [0.088, 1.065, 19.532], [2.74, 4.55, 21.967], [0.262, 6.295, 23.728], [5.817, 0.566, 15.913], [0.215, 1.051, 21.769], [4.21, 1.044, 23.362], [9.0, 4.411, 18.903], [0.976, 2.838, 20.023], [7.993, 1.044, 21.975], [9.139, 9.543, 16.616], [3.063, 2.796, 23.778], [3.063, 6.298, 23.782], [5.569, 6.465, 15.803], [0.177, 3.91, 13.232], [2.948, 3.053, 15.033], [8.376, 3.468, 17.148], [7.584, 0.183, 17.194], [0.85, 5.534, 16.122], [2.366, 6.325, 16.302], [1.672, 6.184, 20.175], [9.185, 5.548, 16.591], [4.575, 8.058, 13.534], [8.657, 6.362, 14.728], [4.251, 1.501, 15.249], [0.228, 6.334, 14.574], [5.377, 9.188, 16.124], [1.362, 7.959, 9.67], [3.943, 2.304, 18.147], [1.274, 5.529, 12.585], [3.74, 5.55, 10.496], [0.217, 10.411, 17.729], [10.284, 9.509, 14.989], [3.705, 8.445, 18.694], [4.56, 6.113, 14.073]]}, "structure_after_r2SCAN": {"cell_angstrom": [10.5, 10.5, 29.0], "elements": "O Si Si O O Si Si O O Si O O O O O O Si Si O O O O O Si O O O O O Si O O Si Si Si O O O O O Si O Si O O Si O Si O O O O O O Si Si Si O Si O Si O O O O O Si Si Si O O O O O O O Hf O O Hf Hf O Hf O Hf O O Hf O O O Hf O O Hf O Hf O O Hf O O O O Hf O O O Hf Hf O O O Hf O Hf O Hf O O O Hf O Hf O Hf O O O Hf O O Hf O O Hf O Hf O O O Hf O O O O In In O V O O O O In O O O O V In In O O O In", "tags": "0111011010010010000011001111000001011000110100110100011000110100110110001221211212112121121222211112112222122112222121112112211212111221221121221111111111111111111111", "positions_angstrom": [[3.617, 1.126, 7.339], [0.368, 2.55, 13.253], [7.923, 2.198, 13.868], [8.255, 2.792, 10.133], [2.63, 7.328, 5.512], [6.814, 6.148, 11.924], [1.635, 2.792, 10.642], [6.095, 4.151, 5.749], [7.363, 6.287, 13.417], [1.507, 3.139, 6.135], [9.418, 0.23, 5.966], [2.464, 9.554, 12.671], [2.141, 4.634, 5.896], [0.182, 6.115, 5.958], [5.826, 3.187, 10.249], [10.441, 2.784, 5.803], [6.279, 2.517, 5.94], [1.749, 6.162, 6.288], [7.219, 9.412, 6.818], [8.988, 1.961, 7.889], [1.231, 1.993, 11.989], [7.824, 3.134, 15.203], [2.459, 2.173, 5.238], [8.832, 9.543, 6.919], [7.597, 5.027, 11.09], [4.631, 9.1, 10.976], [9.433, 8.386, 10.449], [2.936, 7.072, 11.804], [9.32, 8.074, 6.523], [2.61, 7.685, 8.608], [4.846, 8.746, 6.279], [6.202, 2.205, 7.538], [6.778, 5.261, 6.74], [6.282, 8.176, 16.096], [9.443, 6.507, 6.894], [0.28, 2.95, 9.778], [7.163, 2.881, 12.6], [1.699, 2.822, 7.73], [9.465, 6.393, 8.526], [7.808, 2.2, 5.488], [8.881, 9.814, 9.965], [5.279, 5.565, 12.073], [3.26, 8.761, 6.056], [0.048, 6.114, 11.004], [5.09, 1.649, 5.223], [9.194, 1.832, 6.264], [2.7, 1.822, 9.864], [3.648, 8.535, 12.203], [9.324, 9.931, 8.417], [6.758, 7.533, 11.142], [3.969, 6.852, 8.922], [2.619, 8.9, 7.533], [6.53, 4.688, 8.24], [1.361, 1.866, 14.43], [7.216, 3.464, 11.095], [3.077, 2.262, 8.366], [6.088, 8.315, 7.185], [6.265, 6.781, 6.695], [10.374, 7.169, 9.827], [9.45, 1.806, 13.454], [3.602, 1.123, 5.708], [2.336, 4.236, 10.971], [8.343, 5.433, 6.395], [1.749, 6.509, 7.896], [9.609, 0.7, 10.398], [7.288, 9.931, 10.369], [5.746, 3.326, 8.617], [9.479, 2.051, 9.46], [6.118, 8.778, 10.353], [5.972, 8.356, 8.818], [3.092, 10.142, 5.205], [4.138, 3.494, 8.466], [4.178, 3.578, 19.406], [0.298, 8.467, 21.567], [0.346, 10.218, 23.522], [7.813, 8.476, 15.49], [1.712, 10.217, 22.047], [1.2, 4.26, 15.652], [3.687, 3.762, 16.848], [6.961, 3.21, 22.065], [10.334, 8.849, 19.476], [5.55, 1.465, 21.577], [8.269, 6.655, 18.223], [9.122, 2.294, 18.366], [9.553, 4.961, 23.157], [2.589, 9.984, 15.836], [8.405, 10.214, 23.587], [0.302, 5.139, 19.546], [3.062, 4.95, 13.75], [8.072, 4.96, 21.779], [6.589, 7.978, 17.724], [6.961, 6.711, 22.065], [3.148, 10.215, 23.581], [8.407, 6.714, 23.587], [1.712, 3.216, 22.044], [6.546, 10.072, 19.807], [5.522, 8.329, 19.416], [7.201, 0.816, 14.292], [2.582, 1.567, 18.212], [6.964, 10.212, 22.061], [1.393, 10.263, 19.861], [6.882, 3.104, 19.884], [5.591, 3.21, 23.538], [5.545, 4.96, 21.579], [1.711, 6.717, 22.047], [2.827, 8.467, 21.763], [9.615, 6.97, 19.712], [8.075, 8.462, 21.774], [9.551, 8.463, 23.157], [5.81, 4.862, 19.426], [6.873, 6.692, 19.914], [5.547, 8.456, 21.578], [8.406, 3.21, 23.59], [9.553, 1.463, 23.156], [5.592, 6.708, 23.538], [1.583, 10.323, 14.254], [0.295, 4.965, 21.566], [7.443, 1.256, 19.048], [9.193, 10.586, 19.696], [1.092, 5.651, 17.775], [0.348, 3.216, 23.523], [2.711, 6.934, 18.223], [5.483, 1.764, 17.759], [4.294, 4.964, 23.159], [5.59, 10.212, 23.528], [2.304, 10.083, 17.752], [1.272, 8.376, 18.042], [2.829, 1.464, 21.761], [6.817, 5.058, 17.734], [4.294, 8.463, 23.159], [4.466, 6.425, 19.07], [9.168, 8.503, 17.778], [0.242, 1.483, 19.309], [2.825, 4.969, 21.763], [0.347, 6.714, 23.524], [5.899, 0.882, 15.78], [0.3, 1.47, 21.565], [4.295, 1.463, 23.158], [9.086, 4.816, 18.716], [1.072, 3.27, 19.83], [8.078, 1.462, 21.77], [9.192, 9.936, 16.432], [3.148, 3.215, 23.574], [3.148, 6.717, 23.578], [5.66, 6.781, 15.666], [0.186, 4.106, 13.209], [3.002, 3.244, 14.872], [8.446, 3.866, 16.977], [7.637, 0.56, 17.081], [1.023, 5.846, 15.951], [2.566, 6.618, 16.117], [1.759, 6.605, 19.974], [9.272, 5.912, 16.378], [4.601, 8.245, 13.456], [8.865, 6.884, 14.551], [4.39, 1.789, 14.99], [0.421, 6.639, 14.4], [5.407, 9.522, 15.982], [1.348, 7.995, 9.643], [3.957, 2.638, 18.044], [1.333, 5.68, 12.512], [3.856, 5.588, 10.526], [0.279, 10.768, 17.505], [10.336, 9.644, 14.818], [3.791, 8.854, 18.5], [4.55, 6.319, 14.041]]}, "run_times": ["melt and quench of 2 cells with the learned potential PET-MAD, 64 runs (166 atoms): 2,128 to 5,548 s each on 4 vCPUs (AMD EPYC, Intel Xeon).", "r²SCAN relaxation, 127 runs (166 atoms): 118 to 1,987 s each on 16 vCPUs (AMD EPYC, Intel Xeon).", "HSE06 single point, 4 runs (166 atoms): 522 to 996 s each on 16 vCPUs (AMD EPYC, Intel Xeon)."]}